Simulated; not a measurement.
{"formula": "BiSbBr6", "space_group": "C2", "property": "refractive index and optical absorption", "method": {"name": "r²SCAN+rVV10 by independent particles, moved to HSE06's gap, without excitons, local fields, phonons or spin–orbit coupling", "program": "dft", "known_error": "In our tests on 54 crystals with direct gaps over 1.2 eV, it missed the refractive index measured below the gap by 3% on average, while Abbe numbers were about a quarter too high, and absorption near the edge was often only half the measured."}, "notes": ["Local fields would lower the index and the absorption most for light polarised perpendicular to its layers. In our tests on four layered semiconductors, that index less the one within the layers was 0.2 to 0.6 too high, so a large birefringence may be half the real one, and a small one many times too small or of the wrong sign. If p, d or f levels of Bi and Sb form a band edge, spin–orbit coupling mixes them, which can brighten a weak or forbidden transition, though not one that parity forbids, and can shrink the spread between polarisations.", "The onsets share the error of HSE06's gap. In our tests on 56 compounds of Tl, Pb or Bi, HSE06 without spin–orbit coupling missed the measured gap by 0.5 eV on average, and was usually too wide.", "Coordinates of k are in the reciprocal axes of the conventional cell.", "The remaining notes are on the crystal's structure and ground state.", "Without spin–orbit coupling, the gap in r²SCAN+rVV10 of a compound of Pb, Bi or Po can be far wider than the real one, as it is in PbTe and Bi₂Te₃.", "With spin–orbit coupling a gap in r²SCAN+rVV10 is usually too narrow, so it needn't be nearer the real one than the gap without."], "caution": "Some of these results are doubtful; see the notes after them.", "values": {"refractive_index_at_long_wavelengths": 2.34, "electronic_permittivity": 5.49, "refractive_index_at_589_nm": 2.52, "refractive_index_at_589_nm_by_polarisation": {"perpendicular to the ab plane": 2.48, "along a": 2.54, "along b": 2.54}, "birefringence_at_long_wavelengths": 0.05, "birefringence_at_589_nm": 0.063, "abbe_number": 9.5, "onset_of_direct_absorption_at_1_per_μm_eV": 3.05, "onset_above_band_gap_eV": 0.08, "onset_of_direct_absorption_at_10_per_μm_eV": 3.49, "direct_absorption_at_589_nm_per_μm": 0, "efficiency_of_an_ideal_solar_cell_0.5_μm_thick_by_direct_absorption_percent": 4.0}, "structure": {"cell": {"a": 7.05, "b": 12.215, "c": 6.809, "beta": 110}, "sites": [["Bi", "2a", 0, 0, 0], ["Sb", "2a", 0, 0.3327, 0], ["Br", "4c", 0.2426, 0.3345, 0.746], ["Br", "4c", 0.2424, 0.1692, 0.261], ["Br", "4c", 0.251, 0.9948, 0.7446]], "relaxed_in": "r²SCAN+rVV10", "starting_structure": "a calculated one from the Open Quantum Materials Database"}, "ground_state": {"method": "r²SCAN+rVV10", "program": "dft", "energy_above_hull_meV_per_atom": 12, "magnetic_order": "none"}, "notes_on_the_results": {"notes": ["Every transition is moved up by 0.42 eV, which makes the least direct gap 2.97 eV, as in HSE06. That is also its band gap.", "The transition across r²SCAN+rVV10's least direct gap, at the zone-boundary point k = (0, 0, 0.5), is weak: its Kane energy 2|p|²/m is 0.78 eV, as a mean over polarisations. The first transition at that point whose mean Kane energy is 1 eV or more lies 0.63 eV higher.", "Some polarisation reaches 1 per μm at 2.98 eV, and at 3.33 eV all of them do, a spread of 0.35 eV. The first polarisation lies nearly perpendicular to the ab plane and the last along b, 90° apart.", "Up to 10 eV, the mean ε₂, smoothed by 0.1 eV, has peaks of 6.0 at 3.9 eV and 13 at 5.1 eV.", "Sunlight (AM1.5G) offers 2.0 mA/cm² above the band gap of 2.97 eV, of which a film 500 nm thick on a mirror, with no reflection at its front, absorbs 1.6. With only the radiative loss of a perfect absorber with that gap, a film's efficiency would be 4.0%.", "Spin–orbit coupling, which is left out, narrows the least direct gap by 0.60 eV, and may move the onsets by as much. The Abbe number would be lower, with the edge so near to blue light. A solar cell's efficiency could be far from this one."]}, "run_times": {"this_property": ["HSE06 single point with band energies (8 atoms, 36 k-points, bands at 3 k-points): 25 s on 16 vCPUs (Intel Xeon).", "r²SCAN+rVV10 single point with independent-particle optics (8 atoms, 4×4×4 k-mesh, 84 bands, k·p interpolation between the k-points): 54 s on 4 vCPUs (Intel Xeon).", "r²SCAN+rVV10 single point with independent-particle optics (8 atoms, 4×4×4 k-mesh, 1 k-point for the optics, 20 empty bands): 39 s on 4 vCPUs (Intel Xeon).", "Together these used 13 vCPU-minutes."]}}